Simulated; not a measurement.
{"formula": "Ca2TiSnSi2O10", "space_group": "P-1", "property": "lattice thermal conductivity", "of": {"temperature_K": 600}, "method": {"name": "the phonons' Boltzmann equation with three-phonon, four-phonon and isotope scattering, and wave-like tunnelling between branches, on forces from r²SCAN", "program": "The DFT code, phono3py 4.13 and FourPhonon 1.3, with our own scripts for the force constants", "known_error": "In our tests near 300 K, some in PBEsol, crystals that were too anharmonic for this method or had imaginary modes came out at 0.3 to 4 times the measured value."}, "notes": ["The crystal is taken as perfectly ordered, and any mixing of its elements on one kind of site, as in a solid solution, would usually lower the conductivity, and greatly if their masses differ widely.", "Wavevectors q are in the reciprocal axes of the conventional cell.", "The values leave out spin–orbit coupling.", "The remaining notes are on the crystal's structure and ground state.", "In a wide-gap oxide of Ti, V, Nb, Ta, Mo or W, the gap in r²SCAN is typically 0 to 15% below the measured edge of absorption, by our tests."], "caution": "Some of these results are doubtful; see the notes after them.", "structure": {"cell": {"a": 5.462, "b": 5.534, "c": 7.132, "alpha": 104.47, "beta": 103.35, "gamma": 106.02}, "sites": [["Ca", "2i", 0.3334, 0.6666, 0.2245], ["Ti", "1a", 0, 0, 0], ["Sn", "1b", 0, 0, 0.5], ["Si", "2i", 0.3211, 0.6837, 0.7513], ["O", "2i", 0.0799, 0.9243, 0.2405], ["O", "2i", 0.1001, 0.6843, 0.8735], ["O", "2i", 0.2682, 0.3871, 0.5994], ["O", "2i", 0.3222, 0.8879, 0.6206], ["O", "2i", 0.386, 0.2418, 0.0783]], "relaxed_in": "r²SCAN", "starting_structure": "a calculated one from the Materials Project"}, "values": {"conductivity_W_per_m_K": null}, "ground_state": {"method": "r²SCAN", "program": "dft", "energy_above_hull_meV_per_atom": 1, "magnetic_order": "none"}, "notes_on_the_results": {"notes": ["The conductivity isn't settled, since at 600 K the calculated widths of its phonons are on average 8.6% of their frequencies, and we trust this perturbation theory only up to 8%. Without four-phonon scattering, whose calculated rates are unsure once they are so high, the mean width would be 5.4%. The fitted force constants give no imaginary phonon.", "The solution itself came to 1.79 W/(m K), as a mean over directions. That and the figures below may be far off, and count as no values. In our tests, crystals that were too anharmonic mostly came out at 0.4 to 0.9 times their measured conductivities, but CuI at 4 times. The force constants were fitted to the forces in 142 randomly displaced supercells, with Born charges found by perturbation theory with r²SCAN.", "By direction, the solution came to 1.95 W/(m K) along a, 1.92 along b and 1.42 along c, and its principal values are 1.36, 1.90 and 2.10. The lowest lies 20° from c.", "The heat capacity is 3.12 MJ/(m³ K). In displacements as large as classical thermal motion's, the cubic forces are 20% of the harmonic ones. The strongest bonds set that figure, which says little of a loosely held atom. Over all the modes, most of which carry little heat, the phonons' widths are on average 8.6% of their frequencies, and would be 5.4% without four-phonon scattering. Four-phonon collisions make 26% of the scattering of those that carry the heat.", "Half of the heat is carried by phonons below 120 cm⁻¹, and nine tenths below 519, in a spectrum that reaches 1025 and whose widest gap runs from 602 to 695. Half is carried by free paths of over 1.4 nm, in modes that hold 2.5% of the heat capacity. Half is carried by phonons that are faster than 2.8 km/s, and half by those that live longer than 0.54 ps. These medians follow whichever modes still carry the heat, so more scattering can raise them.", "By frequency, in steps of 100 cm⁻¹ from zero, the shares of the heat are 42, 24, 11, 7, 4, 4, 0 and 3%, with 5% above 800. By branch, counted from the lowest at each wavevector, the first 6 carry 12, 20, 10, 6, 9 and 3%, and the other 42 together 42%.", "These are the 8 modes with the largest shares of the heat on this mesh of 441 wavevectors, each with its number of equivalent wavevectors, its frequency, speed and lifetime, and their joint share: branch 2 at q = (0, 0, 1/7), ×2, 33 cm⁻¹, 5.2 km/s, 9.4 ps, 4.1%; branch 2 at q = (1/9, 0, 0), ×2, 37 cm⁻¹, 4.9 km/s, 7.5 ps, 3.0%; branch 1 at q = (0, 0, 1/7), ×2, 25 cm⁻¹, 3.8 km/s, 12 ps, 2.7%; branch 3 at q = (0, 0, 1/7), ×2, 52 cm⁻¹, 6.3 km/s, 3.6 ps, 2.4%; branch 2 at q = (1/9, 0, −1/7), ×2, 37 cm⁻¹, 5.0 km/s, 4.6 ps, 2.0%; branch 2 at q = (1/9, −1/7, 1/7), ×2, 52 cm⁻¹, 4.0 km/s, 6.4 ps, 1.7%; branch 2 at q = (1/9, −1/7, 0), ×2, 44 cm⁻¹, 4.2 km/s, 4.5 ps, 1.6%; branch 1 at q = (1/9, 0, −1/7), ×2, 30 cm⁻¹, 4.1 km/s, 5.5 ps, 1.6%. The modes nearest Γ also stand for the longer waves that the mesh misses, so their shares, and those of the lowest frequencies, depend on the mesh. The four-phonon rates are sampled at random, so the lifetime and share of a mode that is scattered mostly that way can be far off.", "It would be 31% higher without four-phonon scattering, the same with one isotope of each element, and the same by relaxation times. Tunnelling between modes gives 47% of it, or 0.84 W/(m K), which is left out of the shares of the heat above. Our own correction for the longest sound waves, which phono3py's mesh samples poorly, gives 6% of the conductivity. In grains of 100 nm, whose walls scatter every phonon, it is 1.71 W/(m K), or 96% as much. That includes 0.84 W/(m K) of tunnelling, which was calculated again with the walls' scattering added to the modes' widths. Of the heat in those grains, tunnelling aside, half is carried below 135 cm⁻¹ and nine tenths below 536, and the lowest three branches carry 37%. With tunnelling, the conductivity within such a grain is 1.87 W/(m K) along a, 1.86 along b and 1.36 along c. Tunnelling isn't calculated again for the mean values without four-phonon scattering and with one isotope of each element, but is held at 0.84 W/(m K).", "By the fitted force constants, the lowest optical mode at Γ is 74 cm⁻¹, moving the atoms mostly along c, with 80% of its kinetic energy on Ca and 19% on O; and the lowest mode of the waves that double the cell, at q = (1/2, 0, 0), is 52 cm⁻¹, moving the atoms mostly along c, with 65% of its kinetic energy on Ca, 18% on Sn and 11% on O. A mode can be low because its atoms are heavy, so these shares needn't show which atom is held most loosely.", "At 600 K its phonons are strongly damped. Heat then also shifts their frequencies, which is left out, and can change the value by a third or more.", "A separate calculation of its harmonic spectrum, by frozen waves, found no imaginary mode at its own wavevectors."]}, "run_times": {"this_property": ["Drawing of randomly displaced supercells: 4 s on 4 vCPUs (Intel Xeon).", "r²SCAN single point, 90 runs: from 6 s (80 atoms, 4 k-points) to 35 s (80 atoms, 6 k-points) on 16 vCPUs, summing to 15 min.", "r²SCAN single point, 55 runs: from 10 s to 62 s (both of those: 64 atoms, 4 k-points) on 4 vCPUs, summing to 19 min.", "r²SCAN single point (80 atoms, 2×2×2 k-mesh): 3 s on one H100 GPU.", "r²SCAN DFPT permittivity and Born charges with their ground state (16 atoms, 60 k-points, further k-points of its own for the field's response): 12 s on 16 vCPUs (Intel Xeon).", "phono3py and FourPhonon, phonon Boltzmann transport with three-phonon scattering and randomly sampled four-phonon processes, after a fit of force constants to given forces (16 atoms, 441 three-phonon q-points): 8.5 min on 16 vCPUs (AMD EPYC).", "Together these used 7.7 vCPU-hours and 3 s of an H100."]}}